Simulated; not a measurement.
{"formula": "MnZrF6", "space_group": "R-3", "property": "lattice thermal conductivity", "of": {"temperature_K": 600}, "method": {"name": "the phonons' Boltzmann equation with three-phonon, four-phonon and isotope scattering but none by spins, and wave-like tunnelling between branches, on forces from r²SCAN+U", "program": "The DFT code, phono3py 4.13 and FourPhonon 1.3, with our own scripts for the force constants", "known_error": "In our tests near 300 K, some in PBEsol, crystals that were too anharmonic for this method or had imaginary modes came out at 0.3 to 4 times the measured value."}, "notes": ["The crystal is taken as perfectly ordered, and any mixing of its elements on one kind of site, as in a solid solution, would usually lower the conductivity, and greatly if their masses differ widely.", "The forces are those of the antiferromagnetic state that was calculated, at 0 K. Heat that the spins carry is left out, and so is their scattering of phonons. That scattering would lower the lattice's part, above all where the spins are disordered. In our test at 300 K, MnF₂, MnO and MnTe, and NiO and Fe₂O₃ with a U, came out at 0.7 to 1.4 times their measured conductivities, but Cr₂O₃ at 3.4 times.", "Wavevectors q are in the reciprocal axes of the conventional cell.", "The remaining notes are on the crystal's structure and ground state.", "In our tests on five chlorides and bromides, the gap in r²SCAN with a U was up to 1.5 eV too narrow. We have tested no fluoride, whose gap may be several eV too narrow.", "r²SCAN+U can choose the wrong magnetic order, or give one to a crystal that really has none."], "caution": "Some of these results are doubtful; see the notes after them.", "values": {"conductivity_W_per_m_K": null}, "structure": {"cell": {"a": 5.638, "c": 14.336}, "sites": [["Mn", "3a", 0, 0, 0], ["Zr", "3b", 0, 0, 0.5], ["F", "18f", 0.0079, 0.4287, 0.2479]], "relaxed_in": "r²SCAN+U (U = 1.7 eV on Mn)", "starting_structure": "a guess, made by putting other elements into another crystal's structure, and relaxing or resizing it with learned potentials"}, "ground_state": {"method": "r²SCAN+U", "program": "dft", "energy_above_hull_meV_per_atom": 16, "magnetic_order": "antiferromagnetic"}, "notes_on_the_results": {"notes": ["The conductivity isn't settled, since at 600 K the calculated widths of its phonons are on average 19.7% of their frequencies, counting none as over 100%, and we trust this perturbation theory only up to 8%. Without four-phonon scattering, whose calculated rates are unsure once they are so high, the mean width would be 10.2%. The fitted force constants give no imaginary phonon.", "The solution itself came to 1.03 W/(m K), as a mean over directions. That and the figures below may be far off, and count as no values. In our tests, crystals that were too anharmonic mostly came out at 0.4 to 0.9 times their measured conductivities, but CuI at 4 times. The force constants were fitted to the forces in 84 randomly displaced supercells, with Born charges found by perturbation theory with PBEsol+U, on the crystal as relaxed in that, with a U of 3.9 eV on Mn.", "By direction, the solution came to 1.01 W/(m K) in the plane of a and b, and 1.08 along c.", "The heat capacity is 2.41 MJ/(m³ K). In displacements as large as classical thermal motion's, the cubic forces are 30% of the harmonic ones. The strongest bonds set that figure, which says little of a loosely held atom. Over all the modes, most of which carry little heat, the phonons' widths are on average 19.7% of their frequencies, and would be 10.2% without four-phonon scattering. Four-phonon collisions make 48% of the scattering of those that carry the heat.", "Half of the heat is carried by phonons below 75 cm⁻¹, and nine tenths below 270, in a spectrum that reaches 633 and whose widest gap runs from 316 to 467. Half is carried by free paths of over 0.49 nm, in modes that hold 8.0% of the heat capacity. Half is carried by phonons that are faster than 2.1 km/s, and half by those that live longer than 0.25 ps. These medians follow whichever modes still carry the heat, so more scattering can raise them.", "By frequency, in steps of 50 cm⁻¹ from zero, the shares of the heat are 30, 28, 9, 10, 8 and 10%, with 5% above 300. By branch, counted from the lowest at each wavevector, the first 6 carry 23, 20, 10, 3, 3 and 2%, and the other 18 together 38%.", "These are the 8 modes with the largest shares of the heat on this mesh of 1,089 wavevectors, each with its number of equivalent wavevectors, its frequency, speed and lifetime, and their joint share: branch 2 at q = (1/11, 0, 0), ×6, 16 cm⁻¹, 2.9 km/s, 3.4 ps, 2.0%; branch 1 at q = (0, 1/11, 1/3), ×6, 18 cm⁻¹, 2.1 km/s, 3.8 ps, 1.3%; branch 2 at q = (0, 1/11, 1/3), ×6, 21 cm⁻¹, 2.6 km/s, 1.7 ps, 0.9%; branch 3 at q = (1/11, 0, 0), ×6, 21 cm⁻¹, 3.6 km/s, 0.98 ps, 0.9%; branch 3 at q = (0, 0, 1/3), ×2, 28 cm⁻¹, 3.4 km/s, 1.5 ps, 0.6%; branch 1 at q = (1/11, 1/11, 2/3), ×6, 33 cm⁻¹, 2.4 km/s, 1.9 ps, 0.6%; branch 2 at q = (2/11, −1/11, 1/3), ×6, 30 cm⁻¹, 3.1 km/s, 1.0 ps, 0.6%; branch 1 at q = (2/11, −1/11, 2/3), ×6, 33 cm⁻¹, 2.3 km/s, 1.9 ps, 0.6%. The modes nearest Γ also stand for the longer waves that the mesh misses, so their shares, and those of the lowest frequencies, depend on the mesh. The four-phonon rates are sampled at random, so the lifetime and share of a mode that is scattered mostly that way can be far off.", "It would be 49% higher without four-phonon scattering, the same with one isotope of each element, and 1% lower by relaxation times, which treat every collision as resisting the flow. Tunnelling between modes gives 64% of it, or 0.66 W/(m K), which is left out of the shares of the heat above. In grains of 100 nm, whose walls scatter every phonon, it is 1.03 W/(m K), or 100% as much. That includes 0.66 W/(m K) of tunnelling, which was calculated again with the walls' scattering added to the modes' widths. Of the heat in those grains, tunnelling aside, half is carried below 76 cm⁻¹ and nine tenths below 271, and the lowest three branches carry 52%. With tunnelling, the conductivity within such a grain is 1.00 W/(m K) along a, 1.00 along b and 1.08 along c. Tunnelling isn't calculated again for the mean values without four-phonon scattering and with one isotope of each element, but is held at 0.66 W/(m K).", "By the fitted force constants, the lowest optical mode at Γ is 60 cm⁻¹, with 100% of its kinetic energy on F; and the lowest mode of the waves that double the cell, at q = (0, 1/2, 1), is 42 cm⁻¹, with 39% of its kinetic energy on F, 38% on Zr and 23% on Mn. A mode can be low because its atoms are heavy, so these shares needn't show which atom is held most loosely.", "At 600 K its phonons are strongly damped. Heat then also shifts their frequencies, which is left out, and can change the value by a third or more.", "A separate calculation of its harmonic spectrum, by frozen waves, found no imaginary mode at its own wavevectors.", "The remaining notes are on the crystal's structure and ground state.", "The crystal lies 16 meV per atom above another structure of this formula, one from our own calculations in space group C2/m."]}, "run_times": {"this_property": ["Drawing of randomly displaced supercells: 2 s on 4 vCPUs (Intel Xeon).", "r²SCAN+U single point, 88 runs (spin-polarised): from 8 s (48 atoms, 2×2×2 k-mesh) to 43 s (80 atoms, 6 k-points) on 16 vCPUs, summing to 33 min.", "PBEsol+U single point (16 atoms, 32 k-points, spin-polarised): 10 s on 4 vCPUs (AMD EPYC).", "PBEsol+U relaxation (16 atoms, 32 k-points, spin-polarised, 9 steps): 22 s on 4 vCPUs (AMD EPYC).", "PBEsol+U relaxation, 2 runs (16 atoms, spin-polarised, 2 steps): 7 s (32 k-points) and 12 s (196 k-points) on 16 vCPUs (AMD EPYC).", "PBEsol+U single point with band energies, 2 runs (16 atoms, 196 k-points, spin-polarised): 13 s (bands at 40 k-points) and 15 s (bands at 51 k-points) on 16 vCPUs (AMD EPYC).", "PBEsol+U DFPT permittivity and Born charges with their ground state (16 atoms, 32 k-points, further k-points of its own for the field's response, spin-polarised): 21 s on 16 vCPUs (AMD EPYC).", "phono3py and FourPhonon, phonon Boltzmann transport with three-phonon scattering and randomly sampled four-phonon processes, after a fit of force constants to given forces (8 atoms, 1,089 three-phonon q-points): 5.1 min on 16 vCPUs (Intel Xeon).", "Together these used 11 vCPU-hours."]}}